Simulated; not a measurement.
{"formula": "Sb2Te2Se", "space_group": "R-3m", "property": "sound speeds, the Debye temperature, and rough estimates of the thermal conductivity", "method": {"name": "Christoffel's equation for sound, starting from the crystal as relaxed in rev-vdW-DF2", "program": "VASP 6.6.1", "run_in": "rev-vdW-DF2", "by_quantity": ["Debye temperature, longitudinal speed of sound, transverse speed of sound: rev-vdW-DF2, from the elastic constants"], "in_general": "The elastic constants, from strained cells in the ground state's own method, give the speeds and the Debye temperature. Cahill's model gives the conductivity of a glass, and Slack's formula a rough one for the crystal, with no scattering calculated and the anharmonicity guessed from Poisson's ratio. In our test on 51 measured crystals, with r²SCAN's elastic constants, Slack's was typically off by a factor of 2.6, either way. The ground state's own program gives the stresses. Our own scripts fit the elastic constants to them, and apply the published formulas."}, "structure": {"cell": {"a": 4.233, "c": 29.88}, "sites": [["Sb", "6c", 0, 0, 0.3932], ["Te", "6c", 0, 0, 0.2149], ["Se", "3a", 0, 0, 0]], "relaxed_in": "rev-vdW-DF2", "starting_structure": "a measured one from the Crystallography Open Database"}, "values": {"longitudinal_sound_speed_of_a_polycrystal_in_km/s": 3.18, "shear_sound_speed_of_a_polycrystal_in_km/s": 1.87, "Debye_mean_of_the_sound_speeds_in_km/s": 2.0, "highest_sound_speed_in_any_direction_in_km/s": 3.81, "lowest_sound_speed_in_any_direction_in_km/s": 1.49, "acoustic_impedance_of_a_polycrystal_in_MRayl": 19.7, "Debye_temperature_from_the_elastic_constants_in_K": 190, "least_lattice_thermal_conductivity_at_300_K_by_Cahill's_model_in_W/(m_K)": 0.38, "lattice_thermal_conductivity_at_300_K_by_Slack's_formula_in_W/(m_K)": 4.4}, "notes_on_the_results": {"notes": ["Sound, from the elastic constants by VASP's rev-vdW-DF2: in a polycrystal 3.18 km/s lengthwise and 1.87 in shear, from a bulk modulus of 33.8 GPa, a shear modulus of 21.6 GPa and a density of 6.21 g/cm³. Its acoustic impedance is 19.7 MRayl.", "The three waves' speeds in km/s are 3.56, 2.52 and 1.51 along a; 2.50, 1.95 and 1.95 along c. Over all directions they range from 1.49 to 3.81.", "Debye temperature: 190 K, from a mean speed of 2.00 km/s, which is over the single crystal's directions and weights the slowest waves most.", "Cahill's model gives 0.38 W/(m K) at 300 K for the conductivity that its lattice would have as a glass, which is roughly the least that it could have.", "Slack's formula gives 4.4 W/(m K) at 300 K, for 5 atoms in the primitive cell and a Grüneisen parameter of 1.44, which is only guessed from Poisson's ratio, 0.24. No scattering of phonons was calculated."]}, "run_times": {"this_calculation": ["The learned potential PET-OMat, finite-difference Hessian to precondition DFT's relaxation, 5 runs (5 atoms): 9 to 10 s each on 4 vCPUs (AMD EPYC), summing to 49 s.", "VASP, rev-vdW-DF2 relaxation in a fixed cell for the elastic constants, 5 runs (5 atoms, 16×16×16 k-mesh): from 7.7 min (2 steps) to 46 min (3 steps) on 16 vCPUs (AMD EPYC), summing to 2.7 h.", "VASP, rev-vdW-DF2 single point for the elastic constants (5 atoms, 16×16×16 k-mesh): 3.9 min on 16 vCPUs (AMD EPYC).", "Together these used 45 vCPU-hours."]}}